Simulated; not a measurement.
{"formula": "SrFeP2O7", "space_group": "P2_1/c", "property": "refractive index and optical absorption", "method": {"name": "r²SCAN+U by independent particles, moved to HSE06's gap, without excitons, local fields, phonons or spin–orbit coupling", "program": "dft", "known_error": "We have no test on magnets, and in our tests on 54 other crystals with direct gaps over 1.2 eV, it missed the refractive index measured below the gap by 3% on average."}, "notes": ["In a magnet one shift for all transitions is crude, and those within an ion's own shell, which colour many such crystals, are missing.", "The onsets share the error of HSE06's gap. In our tests on 44 magnetic insulators of 3d metals, HSE06 missed the measured gap, mostly an edge of absorption, by 0.7 eV on average, and was usually too wide.", "The remaining notes are on the crystal's structure and ground state.", "In our tests on oxides, the gap in r²SCAN with a U missed measured ones by 0.5 eV on average, and was about as often too wide as too narrow.", "r²SCAN+U can choose the wrong magnetic order, or give one to a crystal that really has none."], "caution": "Some of these results are doubtful; see the notes after them.", "values": {"refractive_index_at_long_wavelengths": 1.66, "electronic_permittivity": 2.76, "refractive_index_at_589_nm": 1.68, "birefringence_at_long_wavelengths": 0.01, "birefringence_at_589_nm": 0.01, "abbe_number": 65, "onset_of_direct_absorption_at_1_per_μm_eV": 4.73, "onset_above_band_gap_eV": 0.5, "onset_of_direct_absorption_at_10_per_μm_eV": 7.02, "direct_absorption_at_589_nm_per_μm": 0, "efficiency_of_an_ideal_solar_cell_0.5_μm_thick_by_direct_absorption_percent": 0.0}, "structure": {"cell": {"a": 5.378, "b": 8.264, "c": 13.79, "beta": 112.6}, "sites": [["Sr", "4e", 0.0644, 0.161, 0.2782], ["Fe", "4e", 0.4262, 0.1498, 0.6055], ["P", "4e", 0.2056, 0.6995, 0.0188], ["P", "4e", 0.4129, 0.5366, 0.6644], ["O", "4e", 0.0615, 0.1687, 0.4703], ["O", "4e", 0.1985, 0.6839, 0.9078], ["O", "4e", 0.2819, 0.6197, 0.7318], ["O", "4e", 0.2857, 0.0602, 0.7943], ["O", "4e", 0.2865, 0.6144, 0.5489], ["O", "4e", 0.3266, 0.1397, 0.151], ["O", "4e", 0.4322, 0.5976, 0.0977]], "relaxed_in": "r²SCAN+U (U = 2.5 eV on Fe)", "starting_structure": "a measured one from the Crystallography Open Database"}, "ground_state": {"method": "r²SCAN+U", "program": "dft", "energy_above_hull_meV_per_atom": 0, "magnetic_order": "antiferromagnetic"}, "notes_on_the_results": {"notes": ["Every transition is moved up by 0.76 eV, which makes the least direct gap 4.24 eV, as in HSE06. That is also its band gap, to within 0.02 eV.", "The transition across r²SCAN+U's least direct gap, at Γ, is forbidden or nearly so: its Kane energy 2|p|²/m is under 0.01 eV. No transition at that point up to 3.0 eV higher has a mean Kane energy of 1 eV.", "Direct absorption that is under 1 per μm, but can still matter in a thick piece, begins at the least direct gap of 4.24 eV.", "Some polarisation reaches 1 per μm at 4.67 eV, but from 4.94 to 5.44 eV none does, and only at 5.46 eV do they all. The first polarisation lies at 39° from c and the last at 25° from a, 82° apart. In between, the strongest absorption falls back to 0.01 per μm, at 5.00 eV.", "Up to 11 eV, the mean ε₂, smoothed, has a peak of 0.59 at 7.1 eV.", "A weaker band lies below the main absorption, and the onset at 1 per μm may be either's."]}, "run_times": {"this_property": ["HSE06 single point with band energies (44 atoms, 18 k-points, bands at 2 k-points, spin-polarised): 2.1 min on 32 vCPUs (AMD EPYC).", "r²SCAN+U single point with independent-particle optics, 2 runs (44 atoms, 72 k-points, spin-polarised): 4.7 min (1 k-point for the optics, 107 empty bands) and 29 min (165 empty bands) on 16 vCPUs (AMD EPYC).", "Together these used 10 vCPU-hours."]}}